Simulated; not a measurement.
{"material": "amorphous SiO₂/largely crystalline HfO₂ with an oxide layer of 75% Zr and 25% Ce", "family": "dipole layers between amorphous silica and largely crystalline hafnia", "design": {"dopant": "Ce", "codopant": "Zr", "share": 75}, "added_cations_1e14_per_cm2": {"Ce": 1.81, "Zr": 5.44}, "method": "Learned potentials made this structure. NEP89 quenched the two films, and PET-MAD relaxed them, and then, with every mass set to 25 u, melted the middle of the stack at 5000 K, held it at 3200 K for 4.5 ps, cooled it to 1400 K in 9 ps and then to 100 K, and relaxed it. r²SCAN at 500 eV (PAW, Γ point, dipole correction) then relaxed it for up to 12 steps, towards 0.12 eV/Å. Atoms tagged 0 stayed where the potentials put them, and those tagged 2 moved as one body. The undoped stacks' and crystalline oxides' values were calculated beforehand in the DFT code, with the same PAW files. A threshold shift is the vacuum step of a blank, which is the same stack with a layer of HfO₂, less this stack's.", "check_against_measurements": "This method missed its check: for six elements, differences between mean shifts were 0.32 V off, where 0.25 was allowed and predicting no change gives 0.44. That supports a large change's direction, and not its size. The other quantities are unchecked. No measured shift was compared for Ce. No measured shift was compared for Zr.", "limits": "There is no silicon channel, gate metal or fixed charge, and the layer was put at the interface by hand. The potentials have no explicit long-range electrostatics. PET-MAD's energies favour large dipoles more than r²SCAN's do, so it probably exaggerates differences between layers. The slab's free faces can set its gap. The melt's height is fixed by an assumed volume for each oxide, which the added thickness mostly repeats.", "note": "This is one small glass. Its step scatters from glass to glass by 0.6 to 1.2 V, depending on the layer, so only the mean of many is a prediction. A state's shares are as the DFT code divides it among the atoms, and another division would give other shares.", "zero_of_the_shifts": "The blank only adds HfO₂ to HfO₂, which should shift nothing, yet its vacuum step lies 0.26 ± 0.05 V from that of the stack with no layer, for an unknown cause. So the zero of these shifts is unsure by about that much, and those from the blank were mostly more negative than the measured ones.", "threshold_shift_of_all_cells_V": {"mean": -0.289, "standard_error": 0.06, "cells": 124, "mean_from_the_stack_with_no_layer": -0.02}, "r2SCAN": {"vacuum_step_hafnia_less_silica_eV": -1.228, "slab_gap_eV": 1.498, "highest_filled_state_shares": {"O": 0.95, "Si": 0.0, "Hf": 0.05, "Ce": 0.0, "Zr": 0.0}, "lowest_empty_state_shares": {"O": 0.04, "Si": 0.0, "Hf": 0.0, "Ce": 0.96, "Zr": 0.0}, "threshold_shift_V": 0.173, "largest_force_left_eV_per_angstrom": 0.074, "dopants": {"Ce": {"effective_coordination_number": 4.65, "oxygen_bond_angstrom": 2.189, "share_of_its_oxygens_on_Si": 0.4, "share_of_its_oxygens_on_Hf": 0.1}, "Zr": {"effective_coordination_number": 5.48, "oxygen_bond_angstrom": 2.09, "share_of_its_oxygens_on_Si": 0.26, "share_of_its_oxygens_on_Hf": 0.48}}, "Si_O_Si_bridges": 44, "oxygens_on_one_Si": 8, "O_O_bonds": 0}, "structure_from_the_learned_potentials": {"cell_angstrom": [10.5, 10.5, 29.0], "elements": "O Si O O O Si Si Si Si O O Si O O Si O O Si O O O Si O O O O O Si Si Si O O O O O Si O Si O Si O O O Si Si O O O Si Si O O Si O Si O O O O O O Si O O Si O O O O O O Si Hf O O Hf O Hf O Hf O O Hf O Hf O O O O O Hf Hf Hf O O Hf O O O Hf O Hf O Hf O O O O Hf Hf Hf Hf O Hf O O O Hf O O O O O Hf O Hf O O O O Hf O O O O Hf O O O O O Hf O O O O O O O O Ce O Zr Zr Ce O O Zr O O O O O Zr Zr O Zr O", "tags": "000101101000011110101101111000110100010111000001100111101000011001010111222211211122221111112221221122221111221112222112212122111112211121222211111111111111111111111111", "positions_angstrom": [[9.705, 2.914, 5.094], [5.353, 4.503, 6.504], [2.316, 9.972, 5.618], [6.458, 3.741, 10.506], [0.91, 6.389, 7.434], [9.338, 7.594, 11.808], [5.898, 10.484, 11.29], [0.956, 6.766, 5.835], [1.892, 7.33, 11.461], [6.154, 0.969, 7.7], [7.594, 1.298, 5.532], [10.492, 2.656, 8.244], [0.578, 3.699, 7.148], [7.513, 8.862, 9.572], [3.912, 2.086, 10.928], [1.757, 7.384, 9.829], [1.332, 10.109, 10.382], [9.18, 1.547, 5.87], [5.208, 10.05, 9.898], [6.654, 5.392, 6.125], [0.014, 1.588, 11.478], [1.264, 0.561, 11.722], [1.204, 1.643, 8.622], [4.453, 8.005, 14.392], [8.501, 7.288, 13.132], [5.199, 1.442, 11.73], [9.321, 3.731, 12.328], [7.882, 5.614, 7.13], [3.874, 9.891, 6.155], [2.011, 6.292, 8.62], [0.383, 7.217, 12.003], [6.329, 6.316, 9.705], [5.508, 2.968, 5.987], [2.774, 5.989, 11.724], [10.183, 0.298, 5.521], [0.75, 9.684, 6.084], [4.953, 0.424, 5.452], [7.625, 7.26, 9.394], [9.308, 1.839, 7.469], [2.522, 4.618, 10.943], [9.536, 0.122, 9.33], [3.798, 3.67, 11.148], [0.666, 5.363, 5.012], [6.073, 1.426, 6.134], [3.725, 6.947, 6.317], [9.153, 5.271, 6.286], [5.13, 4.514, 8.126], [2.196, 4.862, 9.356], [10.361, 3.177, 11.21], [10.303, 4.247, 5.827], [4.221, 5.457, 5.86], [9.971, 3.343, 9.634], [0.637, 0.12, 9.012], [9.23, 9.204, 11.524], [6.324, 4.724, 9.253], [3.804, 10.355, 7.719], [7.412, 0.543, 10.875], [2.442, 7.147, 5.381], [4.506, 8.368, 6.08], [0.769, 9.697, 7.717], [0.193, 8.203, 5.618], [3.066, 8.732, 13.912], [5.778, 9.44, 12.462], [7.91, 7.113, 7.781], [4.909, 0.551, 8.669], [8.388, 5.285, 14.847], [7.689, 4.542, 8.352], [4.187, 1.832, 9.36], [3.37, 6.848, 7.914], [2.68, 8.437, 12.354], [8.794, 6.83, 10.455], [8.482, 9.939, 10.306], [0.921, 6.525, 23.55], [0.913, 2.523, 21.982], [0.921, 5.048, 22.166], [4.419, 1.271, 23.562], [0.375, 0.589, 18.841], [0.912, 6.781, 15.995], [2.67, 5.374, 23.982], [0.972, 2.327, 19.826], [4.42, 3.954, 18.339], [6.292, 6.529, 15.843], [6.168, 3.934, 22.456], [6.171, 0.123, 23.988], [0.917, 1.268, 23.562], [7.917, 10.302, 22.168], [2.553, 0.576, 16.743], [2.648, 3.703, 20.315], [2.623, 8.964, 20.333], [10.371, 4.894, 16.464], [6.339, 5.047, 18.949], [4.433, 2.506, 19.828], [7.919, 6.524, 23.552], [4.416, 7.772, 21.974], [0.919, 10.303, 22.16], [9.657, 4.641, 18.369], [2.668, 2.565, 23.936], [7.914, 2.524, 21.976], [2.741, 6.184, 16.812], [9.752, 9.737, 17.705], [6.171, 7.814, 23.93], [7.918, 1.273, 23.56], [4.42, 10.299, 22.173], [2.669, 3.933, 22.46], [9.859, 3.622, 20.132], [8.364, 0.753, 17.308], [7.851, 9.002, 18.22], [7.584, 9.346, 14.94], [6.169, 9.186, 22.458], [9.668, 9.189, 22.446], [2.481, 10.196, 18.461], [2.596, 4.954, 18.511], [6.055, 3.72, 13.729], [4.42, 6.519, 23.557], [2.663, 7.817, 23.927], [9.661, 2.569, 23.938], [7.915, 7.774, 21.967], [1.067, 7.641, 19.864], [8.594, 2.778, 14.909], [9.67, 5.379, 23.98], [4.418, 5.048, 22.167], [5.366, 1.087, 18.82], [9.669, 7.82, 23.917], [4.493, 7.691, 19.848], [4.416, 2.52, 21.977], [2.668, 9.185, 22.452], [0.593, 6.064, 18.709], [1.06, 8.693, 18.08], [8.286, 6.067, 19.009], [3.896, 8.722, 18.157], [7.759, 7.812, 19.894], [9.67, 0.125, 23.978], [6.169, 5.373, 23.98], [9.704, 8.571, 20.17], [10.274, 10.499, 15.836], [6.462, 0.03, 17.623], [2.664, 0.122, 23.981], [6.093, 9.011, 20.269], [7.918, 5.052, 22.165], [0.921, 7.774, 21.963], [6.166, 2.565, 23.931], [9.667, 3.936, 22.461], [6.065, 3.678, 20.34], [7.168, 0.971, 13.511], [2.649, 1.394, 11.62], [6.33, 1.136, 15.872], [3.499, 10.325, 14.179], [9.627, 7.785, 16.309], [0.96, 2.542, 14.694], [1.152, 3.517, 18.235], [6.828, 4.083, 15.608], [5.082, 6.49, 18.182], [1.552, 0.694, 15.017], [5.663, 10.1, 14.413], [7.215, 2.782, 12.293], [6.169, 6.481, 20.353], [2.829, 6.424, 19.876], [4.515, 7.493, 16.461], [0.783, 5.84, 14.316], [1.975, 8.341, 15.073], [5.451, 9.31, 16.371], [1.229, 3.92, 11.593], [2.777, 1.234, 19.737], [10.236, 4.163, 14.528], [8.387, 0.818, 15.205], [1.032, 10.446, 13.167], [8.047, 7.329, 15.061], [7.678, 4.046, 17.677]]}, "structure_after_r2SCAN": {"cell_angstrom": [10.5, 10.5, 29.0], "elements": "O Si O O O Si Si Si Si O O Si O O Si O O Si O O O Si O O O O O Si Si Si O O O O O Si O Si O Si O O O Si Si O O O Si Si O O Si O Si O O O O O O Si O O Si O O O O O O Si Hf O O Hf O Hf O Hf O O Hf O Hf O O O O O Hf Hf Hf O O Hf O O O Hf O Hf O Hf O O O O Hf Hf Hf Hf O Hf O O O Hf O O O O O Hf O Hf O O O O Hf O O O O Hf O O O O O Hf O O O O O O O O Ce O Zr Zr Ce O O Zr O O O O O Zr Zr O Zr O", "tags": "000101101000011110101101111000110100010111000001100111101000011001010111222211211122221111112221221122221111221112222112212122111112211121222211111111111111111111111111", "positions_angstrom": [[9.705, 2.914, 5.094], [5.353, 4.503, 6.504], [2.316, 9.972, 5.618], [6.448, 3.691, 10.479], [0.91, 6.389, 7.434], [9.377, 7.594, 11.756], [5.906, 10.478, 11.289], [0.956, 6.766, 5.835], [1.916, 7.327, 11.44], [6.154, 0.969, 7.7], [7.594, 1.298, 5.532], [10.492, 2.656, 8.244], [0.578, 3.699, 7.148], [7.504, 8.854, 9.584], [3.926, 2.088, 10.925], [1.742, 7.379, 9.818], [1.348, 10.103, 10.361], [9.18, 1.547, 5.87], [5.212, 10.053, 9.897], [6.654, 5.392, 6.125], [0.032, 1.574, 11.465], [1.286, 0.549, 11.699], [1.204, 1.643, 8.622], [4.458, 7.887, 14.342], [8.497, 7.246, 13.035], [5.207, 1.434, 11.725], [9.341, 3.702, 12.313], [7.882, 5.614, 7.13], [3.874, 9.891, 6.155], [2.011, 6.292, 8.62], [0.417, 7.237, 12.013], [6.361, 6.296, 9.729], [5.508, 2.968, 5.987], [2.786, 5.982, 11.71], [10.183, 0.298, 5.521], [0.75, 9.684, 6.084], [4.953, 0.424, 5.452], [7.641, 7.253, 9.39], [9.308, 1.839, 7.469], [2.538, 4.613, 10.93], [9.534, 0.13, 9.323], [3.816, 3.671, 11.149], [0.666, 5.363, 5.012], [6.073, 1.426, 6.134], [3.725, 6.947, 6.317], [9.153, 5.271, 6.286], [5.13, 4.514, 8.126], [2.208, 4.858, 9.346], [10.386, 3.163, 11.197], [10.303, 4.247, 5.827], [4.221, 5.457, 5.86], [9.972, 3.344, 9.632], [0.637, 0.121, 9.005], [9.257, 9.205, 11.499], [6.327, 4.711, 9.252], [3.804, 10.355, 7.719], [7.423, 0.538, 10.881], [2.442, 7.147, 5.381], [4.506, 8.368, 6.08], [0.769, 9.697, 7.717], [0.193, 8.203, 5.618], [3.102, 8.657, 13.867], [5.797, 9.424, 12.448], [7.91, 7.113, 7.781], [4.909, 0.551, 8.669], [8.456, 5.253, 14.744], [7.689, 4.542, 8.352], [4.189, 1.834, 9.355], [3.37, 6.848, 7.914], [2.736, 8.433, 12.295], [8.862, 6.836, 10.394], [8.485, 9.934, 10.294], [0.949, 6.255, 23.439], [0.94, 2.253, 21.871], [0.948, 4.778, 22.055], [4.447, 1.001, 23.452], [0.433, 0.329, 18.754], [0.981, 6.665, 15.909], [2.698, 5.105, 23.871], [0.98, 2.079, 19.723], [4.438, 3.779, 18.26], [6.358, 6.429, 15.704], [6.196, 3.664, 22.345], [6.198, -0.147, 23.878], [0.945, 0.998, 23.451], [7.944, 10.032, 22.057], [2.576, 0.414, 16.689], [2.64, 3.476, 20.191], [2.666, 8.724, 20.222], [10.407, 4.814, 16.401], [6.363, 4.824, 18.897], [4.439, 2.298, 19.727], [7.947, 6.254, 23.442], [4.443, 7.502, 21.864], [0.947, 10.033, 22.05], [9.675, 4.402, 18.288], [2.695, 2.295, 23.826], [7.942, 2.254, 21.866], [2.767, 6.016, 16.745], [9.786, 9.514, 17.587], [6.199, 7.544, 23.819], [7.946, 1.003, 23.45], [4.448, 10.029, 22.062], [2.697, 3.663, 22.35], [9.861, 3.355, 20.032], [8.388, 0.564, 17.321], [7.913, 8.744, 18.101], [7.662, 9.304, 14.835], [6.196, 8.916, 22.347], [9.696, 8.919, 22.336], [2.495, 9.986, 18.382], [2.575, 4.715, 18.413], [6.057, 3.737, 13.656], [4.447, 6.249, 23.446], [2.69, 7.547, 23.816], [9.689, 2.299, 23.828], [7.942, 7.504, 21.857], [1.104, 7.406, 19.77], [8.586, 2.734, 14.883], [9.698, 5.109, 23.869], [4.446, 4.778, 22.056], [5.355, 0.857, 18.764], [9.697, 7.55, 23.806], [4.531, 7.468, 19.733], [4.443, 2.25, 21.866], [2.695, 8.915, 22.342], [0.611, 5.778, 18.73], [1.096, 8.437, 17.97], [8.328, 5.817, 18.969], [3.919, 8.516, 18.036], [7.807, 7.573, 19.79], [9.698, -0.145, 23.867], [6.197, 5.103, 23.87], [9.738, 8.327, 20.079], [10.277, 10.423, 15.78], [6.509, -0.203, 17.634], [2.692, -0.148, 23.87], [6.134, 8.785, 20.12], [7.946, 4.782, 22.054], [0.949, 7.504, 21.853], [6.194, 2.295, 23.82], [9.695, 3.666, 22.35], [6.097, 3.414, 20.236], [7.114, 0.981, 13.534], [2.663, 1.394, 11.612], [6.355, 0.96, 15.911], [3.537, 10.238, 14.163], [9.695, 7.695, 16.194], [0.978, 2.454, 14.666], [1.133, 3.26, 18.11], [6.852, 4.123, 15.517], [5.204, 6.316, 18.05], [1.558, 0.599, 14.983], [5.691, 10.03, 14.414], [7.233, 2.751, 12.274], [6.185, 6.245, 20.285], [2.887, 6.2, 19.73], [4.55, 7.33, 16.388], [0.878, 5.708, 14.242], [1.976, 8.26, 14.989], [5.56, 9.11, 16.311], [1.252, 3.903, 11.578], [2.792, 1.012, 19.651], [10.273, 4.076, 14.467], [8.382, 0.774, 15.236], [1.062, 10.394, 13.125], [8.099, 7.296, 14.964], [7.688, 3.884, 17.558]]}, "run_times": ["melt and quench of 2 cells with the learned potential PET-MAD, 64 runs (168 atoms): 2,177 to 7,781 s each on 4 vCPUs (AMD EPYC, Intel Xeon).", "r²SCAN relaxation, 128 runs (168 atoms): 385 to 3,536 s each on 16 vCPUs (AMD EPYC, Intel Xeon).", "HSE06 single point, 4 runs (168 atoms): 550 to 2,776 s each on 16 vCPUs (AMD EPYC, Intel Xeon)."]}